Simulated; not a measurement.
{"reaction": "Ga(tBu)Cl2 → GaCl2 + tBu", "what": "Loss of tBu from (tert-butyl)dichlorogallium as a radical, in the gas", "ligands": {"tBu": "tert-butyl"}, "about": "Each species is calculated as one uncharged molecule in vacuum, in its lowest form found, whatever its form in a real solid, liquid or vapour. Molecules are chosen to fill series, and some have never been made.", "series": ["Loss of tBu from M(tBu)Cl2 as a radical, in the gas", "Loss of X from GaCl2X as a radical, in the gas", "Loss of tBu from Ga(tBu)Z2 as a radical, in the gas"], "method": {"program": "The DFT code, in Gaussian basis sets, with all electrons and scalar relativity (X2C).", "structures": "Shapes, conformers and spins were searched with the learned potential OrbMol-v2. The lowest few of each spin were then relaxed in PBE0-D3(BJ), which also gave the harmonic vibrations. That used x2c-TZVPPall on C and H, and the energies' basis on other atoms.", "energies": "Single points on those structures, each with a search for lower electronic states, in x2c-TZVPPall (quadruple zeta from K on) with added diffuse functions, and with no counterpoise correction. Open shells are unrestricted, and so is a singlet where that lowers it. Each species has the spin that is lowest in ωB97M-V, which is the main method. ωB97M(2) is a double hybrid.", "CCSD(T)": "On restricted Hartree–Fock orbitals, in x2c-TZVPPall, plus MP2's change on going to x2c-QZVPPall with added diffuse functions. Hf to Hg instead have cc-pwCVTZ-PP and cc-pwCVQZ-PP, with core potentials. The valence is correlated, with any shells just under it, and the rest is frozen. It isn't extrapolated to a complete basis.", "thermal_terms": "An ideal gas at 1 bar, of rigid rotors with PBE0-D3(BJ)'s unscaled harmonic vibrations. The entropy of modes under about 100 cm⁻¹ is damped by Grimme's formula. Only one conformer counts, so entropies and free energies of floppy molecules are rough. All the methods share these terms, and the spin–orbit shift.", "charges_and_bond_orders": "Intrinsic charges and spin populations come from the DFT code's own form of intrinsic atomic orbitals, and bond orders are Wiberg–Mayer indices in similar orbitals.", "spin_orbit_coupling": "Only degenerate radicals' first-order lowering is counted, from their PBE0 orbitals, or for a free atom from the DFT code's built-in PBE atom."}, "check_against_measurements": "This reaction counts as unchecked, as the check had too few cases like it. On 36 measured main-group bond enthalpies (nearly all to H, halogens or alkyls, and none of them to Ga or In), ωB97M-V is off by a mean of 10 kJ/mol (3.1%), and passes the marks that were set beforehand.", "check_of_the_search": "Of 139 random reactions that were searched again, with 2.5 times the effort and other random starts, 0 of 263 species and 2 of 32 saddles came out over 4 kJ/mol lower. The largest fall in a barrier was 41 kJ/mol (13%). The reaction enthalpies moved by a mean of 0.1 kJ/mol (0.04%). That leaves out 1 whose repeat hadn't ended.", "products_less_reactants": {"enthalpy_at_298_K_kJ_per_mol": {"ωB97M-V": 270.6, "PBE0-D3(BJ)": 255.4, "r²SCAN-D4": 242.3, "ωB97M(2)": 281.4, "CCSD(T)": 285.0}, "agreement": "The 5 values agree on its sign. They span 43 kJ/mol, or 16% of ωB97M-V's.", "its_parts_kJ_per_mol": {"ωB97M-V electronic energy": 281.5, "spin–orbit shift": 0.0, "PBE0-D3(BJ) zero-point energy": -13.0, "heating to 298 K": 2.0}, "PBE0-D3(BJ)_entropy_at_298_K_J_per_mol_K": 186, "ωB97M-V_Gibbs_energy_at_1_bar_kJ_per_mol": {"298 K": 215, "500 K": 176, "700 K": 138}, "D3(BJ)_dispersion's_part_of_PBE0's_value_kJ_per_mol": 14.7}, "the_broken_bond_in_PBE0-D3(BJ)": {"ligand": "tBu", "distances_Å": {"Ga–C": 1.971}, "bond_order": 0.81, "relaxed_force_constant_N_per_m": 210, "ligand's_intrinsic_charge_e": -0.16, "ligand's_Bader_charge_e": -0.24, "electronic_energy_to_part_the_unrelaxed_fragments_kJ_per_mol": 298, "their_relaxation_afterwards_kJ_per_mol": {"the rest": -2, "the ligand": -31}}, "ceilings_on_the_rate": {"method": "A rough ceiling, as no path was searched: the equilibrium constant, times the rate at which the two products would rejoin if every collision of hard spheres 5 Å across did so, and at most kT/h. A barrier to rejoining, a change of spin or the need to line up makes the real rate lower, perhaps by powers of ten. It's the forward rate alone, in the high-pressure limit, so a small molecule at a reactor's pressure can be far slower, and a surface far faster. The rates aren't checked against measurements, and an error of 10 kJ/mol changes one 8-fold at 300 °C. The methods share their entropies, whose error can be tenfold too, and isn't in the spread.", "200 °C": {"log10_of_the_rate_per_s": {"ωB97M-V": -10.2, "PBE0-D3(BJ)": -8.5, "r²SCAN-D4": -7.1, "ωB97M(2)": -11.4, "CCSD(T)": -11.8}, "spread_across_methods_in_powers_of_ten": 4.7, "in_ωB97M-V": {"set_by": "the products' parting", "ΔH_kJ_per_mol": 269, "log10_of_the_prefactor_of_exp(−ΔH/RT)_per_s": 19.5}}, "300 °C": {"log10_of_the_rate_per_s": {"ωB97M-V": -5.0, "PBE0-D3(BJ)": -3.6, "r²SCAN-D4": -2.4, "ωB97M(2)": -6.0, "CCSD(T)": -6.3}, "spread_across_methods_in_powers_of_ten": 3.9, "in_ωB97M-V": {"set_by": "the products' parting", "ΔH_kJ_per_mol": 268, "log10_of_the_prefactor_of_exp(−ΔH/RT)_per_s": 19.4}}, "400 °C": {"log10_of_the_rate_per_s": {"ωB97M-V": -1.4, "PBE0-D3(BJ)": -0.2, "r²SCAN-D4": 0.8, "ωB97M(2)": -2.2, "CCSD(T)": -2.5}, "spread_across_methods_in_powers_of_ten": 3.3, "in_ωB97M-V": {"set_by": "the products' parting", "ΔH_kJ_per_mol": 266, "log10_of_the_prefactor_of_exp(−ΔH/RT)_per_s": 19.3}}}, "species": [{"species": "Ga(tBu)Cl2", "name": "(tert-butyl)dichlorogallium", "formula": "C4H9Cl2Ga", "spin": "singlet", "starts_relaxed": {"by the learned potential": 24, "by DFT, until clearly higher": 1}, "in_PBE0-D3(BJ)": {"bonds_to_the_centre": [{"ligand": "tBu", "count": 1, "distances_Å": {"Ga–C": 1.971}, "bond_order": 0.81, "relaxed_force_constant_N_per_m": 210, "ligand's_intrinsic_charge_e": -0.16}, {"ligand": "Cl", "count": 2, "distances_Å": {"Ga–Cl": 2.137}, "bond_order": 0.98, "relaxed_force_constant_N_per_m": 229, "ligand's_intrinsic_charge_e": -0.32}], "angles_degrees": {"C–Ga–Cl": [122, 125], "Cl–Ga–Cl": [114]}, "centre's_charge_e": {"intrinsic": 0.8, "Bader": 1.44}, "dipole_moment_D": 3.36, "highest_filled_level_eV": -7.89, "orbital_gap_eV": 6.72, "zero_point_energy_kJ_per_mol": 324.3, "entropy_at_298_K_J_per_mol_K": 429, "strongest_harmonic_infrared_bands_[cm⁻¹,km/mol]": [[393, 55], [422, 98], [3020, 95], [3090, 29], [3121, 44]], "atoms_Å": "Ga 0.000 0.000 0.000; C -0.080 0.301 -2.810; C 0.931 -0.088 -1.735; C 2.112 0.871 -1.736; C 1.395 -1.524 -1.953; H -0.430 1.330 -2.698; H 0.394 0.225 -3.796; H -0.951 -0.358 -2.814; H 1.804 1.904 -1.564; H 2.850 0.614 -0.974; H 2.614 0.831 -2.711; H 0.565 -2.232 -1.921; H 2.136 -1.835 -1.213; H 1.865 -1.607 -2.940; Cl 0.427 1.421 1.538; Cl -1.591 -1.347 0.486"}}, {"species": "GaCl2", "name": "gallium dichloride", "formula": "Cl2Ga", "spin": "doublet", "⟨S²⟩_in_ωB97M-V": 0.754, "starts_relaxed": {"by the learned potential": 8, "by DFT, until clearly higher": 3}, "in_PBE0-D3(BJ)": {"bonds_to_the_centre": [{"ligand": "Cl", "count": 2, "distances_Å": {"Ga–Cl": 2.154}, "bond_order": 1.04, "relaxed_force_constant_N_per_m": 208, "ligand's_intrinsic_charge_e": -0.29}], "angles_degrees": {"Cl–Ga–Cl": [119]}, "centre's_charge_e": {"intrinsic": 0.58, "Bader": 1.1}, "centre's_intrinsic_spin_population": 0.69, "dipole_moment_D": 1.74, "highest_filled_level_eV": -7.15, "orbital_gap_eV": 2.98, "zero_point_energy_kJ_per_mol": 5.3, "entropy_at_298_K_J_per_mol_K": 302, "strongest_harmonic_infrared_bands_[cm⁻¹,km/mol]": [[113, 4], [363, 22], [412, 102]], "atoms_Å": "Ga 0.000 0.000 0.000; Cl -2.016 -0.518 0.554; Cl 1.107 -1.304 -1.309"}}, {"species": "tBu", "name": "tert-butyl radical", "formula": "C4H9", "smiles": "C[C](C)C", "spin": "doublet", "⟨S²⟩_in_ωB97M-V": 0.754}], "run_times": ["search over shapes, conformers and spins, with the learned potential OrbMol-v2, 3 runs (3 to 16 atoms): 9 to 58 s each on 4 vCPUs (AMD EPYC).", "PBE0-D3(BJ) relaxations and vibrations, in the DFT code (16 atoms): 153 s on 8 vCPUs (AMD EPYC).", "single points in four functionals, with PBE0's charges and bond orders, in the DFT code (16 atoms): 114 s on 8 vCPUs (AMD EPYC).", "PBE0-D3(BJ) relaxations and vibrations, in the DFT code, 2 runs (3 to 13 atoms): 42 to 71 s each on 4 vCPUs (AMD EPYC).", "single points in four functionals, with PBE0's charges and bond orders, in the DFT code, 2 runs (3 to 13 atoms): 21 to 39 s each on 4 vCPUs (AMD EPYC).", "CCSD(T) in a triple-zeta basis, and MP2 in a quadruple-zeta one, in the DFT code (16 atoms): 253 s on 16 vCPUs (AMD EPYC).", "CCSD(T) in a triple-zeta basis, and MP2 in a quadruple-zeta one, in the DFT code (3 atoms): 15 s on 4 vCPUs (AMD EPYC).", "CCSD(T) in a triple-zeta basis, and MP2 in a quadruple-zeta one, in the DFT code (13 atoms): 83 s on 8 vCPUs (AMD EPYC).", "PBE0-D3(BJ) single points of the two unrelaxed fragments, in the DFT code (3 atoms): 4 s on 4 vCPUs (AMD EPYC)."]}